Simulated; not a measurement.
{"formula": "BaHoCo4O7", "space_group": "Cmc2_1", "property": "lattice thermal conductivity", "of": {"temperature_K": 300}, "method": {"name": "harmonic phonons by finite displacements in r²SCAN+U", "program": "Our DFT code for the forces and phonopy 4.13 for the interpolation, with our own scripts for the force constants and sums", "known_error": "In our tests of r²SCAN, 11 of 136 crystals with a measured structure had an imaginary mode, and in 7 crystals whose lowest mode was at 20i to 73i cm⁻¹, VASP's lay within 9 cm⁻¹ of it."}, "notes": ["Our tests of these vibrations against measurement had no crystal with a partly filled 4f shell in the core.", "The remaining notes are on the crystal's structure and ground state.", "Ho is calculated as trivalent, with its 4f electrons held in the core, so their moment and levels are left out. Its PAW file is pslibrary's, regenerated with an added f projector that was set by agreement with VASP.", "In our tests on oxides, the gap in r²SCAN with a U missed measured ones by 0.5 eV on average, and was about as often too wide as too narrow.", "r²SCAN+U can choose the wrong magnetic order, or give one to a crystal that really has none.", "With a U, an order of the d orbitals can distort a crystal far more than it really does."], "caution": "Some of these results are doubtful; see the notes after them.", "values": {"conductivity_W_per_m_K": null}, "structure": {"cell": {"a": 6.321, "b": 10.917, "c": 10.273}, "sites": [["Ba", "4a", 0, 0.1819, 0], ["Ho", "4a", 0, 0.1539, 0.3688], ["Co", "4a", 0, 0.3405, 0.6764], ["Co", "4a", 0, 0.4987, 0.4384], ["Co", "8b", 0.2454, 0.0977, 0.6914], ["O", "4a", 0, 0.0311, 0.7809], ["O", "4a", 0, 0.3348, 0.4848], ["O", "4a", 0, 0.4924, 0.2552], ["O", "8b", 0.2311, 0.4117, 0.0008], ["O", "8b", 0.2346, 0.2287, 0.2307]], "relaxed_in": "r²SCAN+U (U = 2.3 eV on Co)", "starting_structure": "a calculated one from the Materials Project"}, "ground_state": {"method": "r²SCAN+U", "program": "our DFT code", "energy_above_hull_meV_per_atom": 9, "magnetic_order_without_4f_moments": "antiferromagnetic"}, "notes_on_the_results": {"notes": ["No conductivity was calculated, since the Boltzmann equation needs every phonon to be real.", "There are imaginary modes at 4 of the 6 wavevectors that were calculated. The lowest calculated mode is 48i cm⁻¹ at Γ. It has 73% of its kinetic energy on O, 14% on Co and 13% on Ba. O moves furthest. So the crystal would distort at 0 K, unless zero-point motion prevents it. Heat can make such a structure stable, which harmonic phonons can't show.", "Its d or f orbitals are ordered, and how its modes split depends on which of their states the search found.", "The remaining notes are on the crystal's structure and ground state.", "The crystal's relaxation began in space group P6_3mc with 26 atoms in the primitive cell, and didn't keep that symmetry."]}, "run_times": {"this_property": ["Our DFT code, r²SCAN+U single point, 194 runs (spin-polarised): from 1.9 min (52 atoms, 64 k-points) to 31 min (104 atoms, 32 k-points) on 16 vCPUs, summing to 22 h.", "Our DFT code, PBEsol+U single point, 4 runs (52 atoms, spin-polarised): from 75 s (16 k-points) to 4.0 min (64 k-points) on 16 vCPUs (AMD EPYC), summing to 9.1 min.", "Our DFT code, PBEsol+U search for the lowest filling of the orbitals (52 atoms, 4 k-points, spin-polarised, light settings): 83 s on 16 vCPUs (AMD EPYC).", "Our DFT code, PBEsol+U relaxation (52 atoms, 45 k-points, spin-polarised, 7 steps): 8.5 min on 16 vCPUs (AMD EPYC).", "Our DFT code, PBEsol+U single point with band energies, 3 runs (52 atoms, 60 k-points, spin-polarised): from 3.3 min (bands at 17 k-points) to 7.9 min (bands at 68 k-points) on 16 vCPUs (AMD EPYC), summing to 15 min.", "Our DFT code, PBEsol+U DFPT permittivity and Born charges with their ground state (52 atoms, 60 k-points, 240-point k-mesh for the field's response in a reduced basis, spin-polarised): 27 min on 32 vCPUs (AMD EPYC).", "phonopy, phonon spectrum and thermal properties from given force constants (26 atoms): 6 s on 4 vCPUs (AMD EPYC).", "phonopy, phonon density of states from given force constants (26 atoms): 3 s on 4 vCPUs (AMD EPYC).", "Together these used 371 vCPU-hours."]}}